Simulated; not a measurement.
{"series": "Core levels after adsorption of AlMe2Cl on α-Al₂O₃(0001)", "what_changes": "how the surface is ended", "about": "These values are gathered from the members' own records, and the series may have further members that aren't given here. A pair of members is compared in the methods that have both. The methods disagree on it if two put it in opposite orders, each by more than any stated margin, and it's otherwise too close to tell if one is within that margin. Signs are counted likewise. A percentage is null where the mean size is within the margin. Agreement between methods doesn't show that they're right.", "quantities": [{"quantity": "Al 2p3/2 binding energy from the clean face's vacuum level, in eV", "methods_and_checks": ["Plane-wave PAW DFT in VASP 6.6.1, as the difference of total energies with and without a core hole, corrected on a surface for the hole's periodic images. Each functional takes the same structure, which r²SCAN+rVV10 in our DFT code relaxed, mostly from a learned potential's proposal. Each element's binding energies are tied to one measured line, so the functionals' agreement on their size shows little, and it's their changes between members that test them. The runs have a frozen core, and on our test molecules r²SCAN's 2p shifts of Al, Si, P and S were on average 6 to 7% larger than all-electron PySCF's, by up to 0.6 eV, and some metals' were off by as large a share or more. A small shift whose initial- and final-state parts nearly cancel can be off by a larger one. A member with unlike atoms of an element gives the sort that its note names. Unless the quantity names an element, that atom can be of another element from one member to the next, as the one that binds comes first. Outside metals each face has its own zero, its vacuum level, so a change of binding energy between faces includes that of their potentials, and spectra wouldn't show it as it stands. Members can differ in their site and coverage, and their own records have the known errors."], "members": [{"member": "bare α-Al₂O₃(0001)", "note": "2p3/2 of Al in AlMe2Cl, bonded to 2 C and Cl, and to 3 O of the surface; its sort is unchecked against measurements", "r²SCAN": 80.08, "HSE06": 80.01, "PBEsol": 79.81}, {"member": "hydroxylated α-Al₂O₃(0001), with 15.3 bridging OH per nm²", "note": "2p3/2 of Al in AlMe2Cl, bonded to 2 C and Cl, and to O of the surface; its sort is unchecked against measurements", "r²SCAN": 77.55, "HSE06": 77.47, "PBEsol": 77.43}], "agreement": {"margin": 0.1, "all methods": {"on_each_member's_sign": {"agree": 2, "disagree": 0}, "on_each_pair's_order": {"agree": 1, "disagree": 0}}, "HSE06 against r²SCAN": {"on_each_member's_sign": {"agree": 2, "disagree": 0}, "on_each_pair's_order": {"agree": 1, "disagree": 0}, "mean_difference": -0.075, "mean_absolute_difference_as_percent_of_the_mean_size": 0.1, "mean_absolute_difference_in_changes_between_members_as_percent_of_their_mean_size": 0.4}, "PBEsol against r²SCAN": {"on_each_member's_sign": {"agree": 2, "disagree": 0}, "on_each_pair's_order": {"agree": 1, "disagree": 0}, "mean_difference": -0.195, "mean_absolute_difference_as_percent_of_the_mean_size": 0.2, "mean_absolute_difference_in_changes_between_members_as_percent_of_their_mean_size": 5.9}}}, {"quantity": "shift from free AlMe2Cl's Al bonded to 2 C and Cl, in eV", "methods_and_checks": ["Plane-wave PAW DFT in VASP 6.6.1, as the difference of total energies with and without a core hole, corrected on a surface for the hole's periodic images. Each functional takes the same structure, which r²SCAN+rVV10 in our DFT code relaxed, mostly from a learned potential's proposal. Each element's binding energies are tied to one measured line, so the functionals' agreement on their size shows little, and it's their changes between members that test them. The runs have a frozen core, and on our test molecules r²SCAN's 2p shifts of Al, Si, P and S were on average 6 to 7% larger than all-electron PySCF's, by up to 0.6 eV, and some metals' were off by as large a share or more. A small shift whose initial- and final-state parts nearly cancel can be off by a larger one. A member with unlike atoms of an element gives the sort that its note names. Unless the quantity names an element, that atom can be of another element from one member to the next, as the one that binds comes first. Outside metals each face has its own zero, its vacuum level, so a change of binding energy between faces includes that of their potentials, and spectra wouldn't show it as it stands. Members can differ in their site and coverage, and their own records have the known errors."], "members": [{"member": "bare α-Al₂O₃(0001)", "note": "2p3/2 of Al in AlMe2Cl, bonded to 2 C and Cl, and to 3 O of the surface; counted from free AlMe2Cl's Al bonded to 2 C and Cl; its sort is unchecked against measurements", "r²SCAN": -0.38, "HSE06": -0.42, "PBEsol": -0.56}, {"member": "hydroxylated α-Al₂O₃(0001), with 15.3 bridging OH per nm²", "note": "2p3/2 of Al in AlMe2Cl, bonded to 2 C and Cl, and to O of the surface; counted from free AlMe2Cl's Al bonded to 2 C and Cl; its sort is unchecked against measurements", "r²SCAN": -2.91, "HSE06": -2.96, "PBEsol": -2.94}], "agreement": {"margin": 0.1, "all methods": {"on_each_member's_sign": {"agree": 2, "disagree": 0}, "on_each_pair's_order": {"agree": 1, "disagree": 0}}, "HSE06 against r²SCAN": {"on_each_member's_sign": {"agree": 2, "disagree": 0}, "on_each_pair's_order": {"agree": 1, "disagree": 0}, "mean_difference": -0.045, "mean_absolute_difference_as_percent_of_the_mean_size": 2.7, "mean_absolute_difference_in_changes_between_members_as_percent_of_their_mean_size": 0.4}, "PBEsol against r²SCAN": {"on_each_member's_sign": {"agree": 2, "disagree": 0}, "on_each_pair's_order": {"agree": 1, "disagree": 0}, "mean_difference": -0.105, "mean_absolute_difference_as_percent_of_the_mean_size": 6.4, "mean_absolute_difference_in_changes_between_members_as_percent_of_their_mean_size": 5.9}}}, {"quantity": "Cl 2p3/2 binding energy from the clean face's vacuum level, in eV", "methods_and_checks": ["Plane-wave PAW DFT in VASP 6.6.1, as the difference of total energies with and without a core hole, corrected on a surface for the hole's periodic images. Each functional takes the same structure, which r²SCAN+rVV10 in our DFT code relaxed, mostly from a learned potential's proposal. Each element's binding energies are tied to one measured line, so the functionals' agreement on their size shows little, and it's their changes between members that test them. The runs have a frozen core, and on our test molecules r²SCAN's 2p shifts of Al, Si, P and S were on average 6 to 7% larger than all-electron PySCF's, by up to 0.6 eV, and some metals' were off by as large a share or more. A small shift whose initial- and final-state parts nearly cancel can be off by a larger one. A member with unlike atoms of an element gives the sort that its note names. Unless the quantity names an element, that atom can be of another element from one member to the next, as the one that binds comes first. Outside metals each face has its own zero, its vacuum level, so a change of binding energy between faces includes that of their potentials, and spectra wouldn't show it as it stands. Members can differ in their site and coverage, and their own records have the known errors."], "members": [{"member": "bare α-Al₂O₃(0001)", "note": "2p3/2 of Cl in AlMe2Cl, bonded to Al, and to Al of the surface; its sort is unchecked against measurements", "r²SCAN": 204.9, "HSE06": 204.87, "PBEsol": 204.91}, {"member": "hydroxylated α-Al₂O₃(0001), with 15.3 bridging OH per nm²", "note": "2p3/2 of Cl in AlMe2Cl, bonded to Al; its sort is unchecked against measurements", "r²SCAN": 202.75, "HSE06": 202.69, "PBEsol": 202.8}], "agreement": {"margin": 0.1, "all methods": {"on_each_member's_sign": {"agree": 2, "disagree": 0}, "on_each_pair's_order": {"agree": 1, "disagree": 0}}, "HSE06 against r²SCAN": {"on_each_member's_sign": {"agree": 2, "disagree": 0}, "on_each_pair's_order": {"agree": 1, "disagree": 0}, "mean_difference": -0.045, "mean_absolute_difference_as_percent_of_the_mean_size": 0.0, "mean_absolute_difference_in_changes_between_members_as_percent_of_their_mean_size": 1.4}, "PBEsol against r²SCAN": {"on_each_member's_sign": {"agree": 2, "disagree": 0}, "on_each_pair's_order": {"agree": 1, "disagree": 0}, "mean_difference": 0.03, "mean_absolute_difference_as_percent_of_the_mean_size": 0.0, "mean_absolute_difference_in_changes_between_members_as_percent_of_their_mean_size": 1.9}}}, {"quantity": "shift from free AlMe2Cl's Cl bonded to Al, in eV", "methods_and_checks": ["Plane-wave PAW DFT in VASP 6.6.1, as the difference of total energies with and without a core hole, corrected on a surface for the hole's periodic images. Each functional takes the same structure, which r²SCAN+rVV10 in our DFT code relaxed, mostly from a learned potential's proposal. Each element's binding energies are tied to one measured line, so the functionals' agreement on their size shows little, and it's their changes between members that test them. The runs have a frozen core, and on our test molecules r²SCAN's 2p shifts of Al, Si, P and S were on average 6 to 7% larger than all-electron PySCF's, by up to 0.6 eV, and some metals' were off by as large a share or more. A small shift whose initial- and final-state parts nearly cancel can be off by a larger one. A member with unlike atoms of an element gives the sort that its note names. Unless the quantity names an element, that atom can be of another element from one member to the next, as the one that binds comes first. Outside metals each face has its own zero, its vacuum level, so a change of binding energy between faces includes that of their potentials, and spectra wouldn't show it as it stands. Members can differ in their site and coverage, and their own records have the known errors."], "members": [{"member": "bare α-Al₂O₃(0001)", "note": "2p3/2 of Cl in AlMe2Cl, bonded to Al, and to Al of the surface; counted from free AlMe2Cl's Cl bonded to Al; its sort is unchecked against measurements", "r²SCAN": -0.45, "HSE06": -0.46, "PBEsol": -0.46}, {"member": "hydroxylated α-Al₂O₃(0001), with 15.3 bridging OH per nm²", "note": "2p3/2 of Cl in AlMe2Cl, bonded to Al; counted from free AlMe2Cl's Cl bonded to Al; its sort is unchecked against measurements", "r²SCAN": -2.6, "HSE06": -2.64, "PBEsol": -2.57}], "agreement": {"margin": 0.1, "all methods": {"on_each_member's_sign": {"agree": 2, "disagree": 0}, "on_each_pair's_order": {"agree": 1, "disagree": 0}}, "HSE06 against r²SCAN": {"on_each_member's_sign": {"agree": 2, "disagree": 0}, "on_each_pair's_order": {"agree": 1, "disagree": 0}, "mean_difference": -0.025, "mean_absolute_difference_as_percent_of_the_mean_size": 1.6, "mean_absolute_difference_in_changes_between_members_as_percent_of_their_mean_size": 1.4}, "PBEsol against r²SCAN": {"on_each_member's_sign": {"agree": 2, "disagree": 0}, "on_each_pair's_order": {"agree": 1, "disagree": 0}, "mean_difference": 0.01, "mean_absolute_difference_as_percent_of_the_mean_size": 1.3, "mean_absolute_difference_in_changes_between_members_as_percent_of_their_mean_size": 1.9}}}, {"quantity": "C 1s binding energy from the clean face's vacuum level, in eV", "methods_and_checks": ["Plane-wave PAW DFT in VASP 6.6.1, as the difference of total energies with and without a core hole, corrected on a surface for the hole's periodic images. Each functional takes the same structure, which r²SCAN+rVV10 in our DFT code relaxed, mostly from a learned potential's proposal. Each element's binding energies are tied to one measured line, so the functionals' agreement on their size shows little, and it's their changes between members that test them. The runs have a frozen core, and on our test molecules r²SCAN's 2p shifts of Al, Si, P and S were on average 6 to 7% larger than all-electron PySCF's, by up to 0.6 eV, and some metals' were off by as large a share or more. A small shift whose initial- and final-state parts nearly cancel can be off by a larger one. A member with unlike atoms of an element gives the sort that its note names. Unless the quantity names an element, that atom can be of another element from one member to the next, as the one that binds comes first. Outside metals each face has its own zero, its vacuum level, so a change of binding energy between faces includes that of their potentials, and spectra wouldn't show it as it stands. Members can differ in their site and coverage, and their own records have the known errors."], "members": [{"member": "bare α-Al₂O₃(0001)", "note": "1s of C in AlMe2Cl, bonded to 3 H and Al, and to Al of the surface; its sort is unchecked against measurements", "r²SCAN": 289.52, "HSE06": 289.54, "PBEsol": 289.6}, {"member": "hydroxylated α-Al₂O₃(0001), with 15.3 bridging OH per nm²", "note": "1s of C in AlMe2Cl, bonded to 3 H and Al; its sort is unchecked against measurements", "r²SCAN": 287.38, "HSE06": 287.38, "PBEsol": 287.48}], "agreement": {"margin": 0.1, "all methods": {"on_each_member's_sign": {"agree": 2, "disagree": 0}, "on_each_pair's_order": {"agree": 1, "disagree": 0}}, "HSE06 against r²SCAN": {"on_each_member's_sign": {"agree": 2, "disagree": 0}, "on_each_pair's_order": {"agree": 1, "disagree": 0}, "mean_difference": 0.01, "mean_absolute_difference_as_percent_of_the_mean_size": 0.0, "mean_absolute_difference_in_changes_between_members_as_percent_of_their_mean_size": 0.9}, "PBEsol against r²SCAN": {"on_each_member's_sign": {"agree": 2, "disagree": 0}, "on_each_pair's_order": {"agree": 1, "disagree": 0}, "mean_difference": 0.09, "mean_absolute_difference_as_percent_of_the_mean_size": 0.0, "mean_absolute_difference_in_changes_between_members_as_percent_of_their_mean_size": 0.9}}}, {"quantity": "shift from free AlMe2Cl's C bonded to 3 H and Al, in eV", "methods_and_checks": ["Plane-wave PAW DFT in VASP 6.6.1, as the difference of total energies with and without a core hole, corrected on a surface for the hole's periodic images. Each functional takes the same structure, which r²SCAN+rVV10 in our DFT code relaxed, mostly from a learned potential's proposal. Each element's binding energies are tied to one measured line, so the functionals' agreement on their size shows little, and it's their changes between members that test them. The runs have a frozen core, and on our test molecules r²SCAN's 2p shifts of Al, Si, P and S were on average 6 to 7% larger than all-electron PySCF's, by up to 0.6 eV, and some metals' were off by as large a share or more. A small shift whose initial- and final-state parts nearly cancel can be off by a larger one. A member with unlike atoms of an element gives the sort that its note names. Unless the quantity names an element, that atom can be of another element from one member to the next, as the one that binds comes first. Outside metals each face has its own zero, its vacuum level, so a change of binding energy between faces includes that of their potentials, and spectra wouldn't show it as it stands. Members can differ in their site and coverage, and their own records have the known errors."], "members": [{"member": "bare α-Al₂O₃(0001)", "note": "1s of C in AlMe2Cl, bonded to 3 H and Al, and to Al of the surface; counted from free AlMe2Cl's C bonded to 3 H and Al; its sort is unchecked against measurements", "r²SCAN": -0.39, "HSE06": -0.41, "PBEsol": -0.4}, {"member": "hydroxylated α-Al₂O₃(0001), with 15.3 bridging OH per nm²", "note": "1s of C in AlMe2Cl, bonded to 3 H and Al; counted from free AlMe2Cl's C bonded to 3 H and Al; its sort is unchecked against measurements", "r²SCAN": -2.53, "HSE06": -2.56, "PBEsol": -2.51}], "agreement": {"margin": 0.1, "all methods": {"on_each_member's_sign": {"agree": 2, "disagree": 0}, "on_each_pair's_order": {"agree": 1, "disagree": 0}}, "HSE06 against r²SCAN": {"on_each_member's_sign": {"agree": 2, "disagree": 0}, "on_each_pair's_order": {"agree": 1, "disagree": 0}, "mean_difference": -0.025, "mean_absolute_difference_as_percent_of_the_mean_size": 1.7, "mean_absolute_difference_in_changes_between_members_as_percent_of_their_mean_size": 0.5}, "PBEsol against r²SCAN": {"on_each_member's_sign": {"agree": 2, "disagree": 0}, "on_each_pair's_order": {"agree": 1, "disagree": 0}, "mean_difference": 0.005, "mean_absolute_difference_as_percent_of_the_mean_size": 1.0, "mean_absolute_difference_in_changes_between_members_as_percent_of_their_mean_size": 1.4}}}, {"quantity": "shift from the substrate's own line, of a surface atom that the species has changed, in eV", "methods_and_checks": ["Plane-wave PAW DFT in VASP 6.6.1, as the difference of total energies with and without a core hole, corrected on a surface for the hole's periodic images. Each functional takes the same structure, which r²SCAN+rVV10 in our DFT code relaxed, mostly from a learned potential's proposal. Each element's binding energies are tied to one measured line, so the functionals' agreement on their size shows little, and it's their changes between members that test them. The runs have a frozen core, and on our test molecules r²SCAN's 2p shifts of Al, Si, P and S were on average 6 to 7% larger than all-electron PySCF's, by up to 0.6 eV, and some metals' were off by as large a share or more. A small shift whose initial- and final-state parts nearly cancel can be off by a larger one. A member with unlike atoms of an element gives the sort that its note names. Unless the quantity names an element, that atom can be of another element from one member to the next, as the one that binds comes first. Outside metals each face has its own zero, its vacuum level, so a change of binding energy between faces includes that of their potentials, and spectra wouldn't show it as it stands. Members can differ in their site and coverage, and their own records have the known errors."], "members": [{"member": "bare α-Al₂O₃(0001)", "note": "1s of surface O bonded to 3 Al, and to Al of the species; its sort is unchecked against measurements", "r²SCAN": 0.95, "HSE06": 0.97, "PBEsol": 0.92}, {"member": "hydroxylated α-Al₂O₃(0001), with 15.3 bridging OH per nm²", "note": "1s of surface O bonded to H and 2 Al, and to Al of the species; its sort is unchecked against measurements", "r²SCAN": 2.23, "HSE06": 2.23, "PBEsol": 2.06}], "agreement": {"margin": 0.1, "all methods": {"on_each_member's_sign": {"agree": 2, "disagree": 0}, "on_each_pair's_order": {"agree": 1, "disagree": 0}}, "HSE06 against r²SCAN": {"on_each_member's_sign": {"agree": 2, "disagree": 0}, "on_each_pair's_order": {"agree": 1, "disagree": 0}, "mean_difference": 0.01, "mean_absolute_difference_as_percent_of_the_mean_size": 0.6, "mean_absolute_difference_in_changes_between_members_as_percent_of_their_mean_size": 1.6}, "PBEsol against r²SCAN": {"on_each_member's_sign": {"agree": 2, "disagree": 0}, "on_each_pair's_order": {"agree": 1, "disagree": 0}, "mean_difference": -0.1, "mean_absolute_difference_as_percent_of_the_mean_size": 6.3, "mean_absolute_difference_in_changes_between_members_as_percent_of_their_mean_size": 10.9}}}]}